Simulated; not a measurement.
{"formula": "FePd6Te", "space_group": "P4/mmm", "property": "plasma frequency and Fermi velocity", "method": {"name": "r²SCAN", "program": "The DFT code and BoltzTraP2 26.3.1", "known_error": "In our tests on 28 metals, its plasma frequencies missed the measured ones by 13% in the median and were mostly too high, most of all in the magnets Fe and FeSn, at 1.7 and 2.6 times the measured."}, "notes": ["BoltzTraP2 interpolated the bands from 1014 irreducible k-points. The sums over the Fermi surface are at 300 K, without spin–orbit coupling. The plasma frequency is Drude's, unscreened. All electrons are taken to have one mean free path λ, which isn't calculated. Correlations that make electrons heavier are left out.", "These are the figures of the magnetic order that is given, and can change much with that order.", "The remaining notes are on the crystal's structure and ground state.", "r²SCAN can give a metal moments that are too large, or that the real one lacks, and can choose the wrong order."], "values": {"plasma_frequency_eV": 3.35, "rms_fermi_velocity_1e5_m_per_s": 2.8, "resistivity_times_mean_free_path_1e-16_ohm_m2": 14.8, "lowest_plasma_frequency_eV": 3.02, "highest_plasma_frequency_eV": 3.51, "resistivity_times_mean_free_path_along_best_axis_1e-16_ohm_m2": 13.6, "resistivity_times_mean_free_path_along_worst_axis_1e-16_ohm_m2": 17.6, "spin_polarisation_of_current_percent": 19}, "structure": {"cell": {"a": 3.962, "c": 7.926}, "sites": [["Fe", "1a", 0, 0, 0], ["Pd", "1c", 0.5, 0.5, 0], ["Pd", "1d", 0.5, 0.5, 0.5], ["Pd", "4i", 0, 0.5, 0.2339], ["Te", "1b", 0, 0, 0.5]], "relaxed_in": "r²SCAN", "starting_structure": "a calculated one from the Alexandria database"}, "ground_state": {"method": "r²SCAN", "program": "dft", "energy_above_hull_meV_per_atom": 58, "magnetic_order": "ferromagnetic"}, "notes_on_the_results": {"notes": ["The plasma frequency is 3.51 eV in the ab plane and 3.02 along c, with a root mean square of 3.35.", "The resistivity times λ is 13.6 × 10⁻¹⁶ Ω m² in the ab plane and 17.6 along c, with a harmonic mean of 14.8.", "The mean plasma frequency is 2.59 eV for the majority spin and 2.13 eV for the minority spin, which add in squares. In these sums the two spins have 0.20 and 0.66 states per eV and atom, with root-mean-square velocities of 4.52 and 2.03 × 10⁵ m/s. With one relaxation time, the current's spin polarisation is 19%, in favour of the majority spin."]}, "run_times": {"this_property": ["r²SCAN single point with band energies, 8 runs (8 atoms, 784 k-points, spin-polarised): from 15 s (bands at 72 k-points) to 35 s (bands at 320 k-points) on 16 vCPUs (AMD EPYC), summing to 3.1 min.", "BoltzTraP2, band interpolation and Boltzmann transport, 4 runs (8 atoms, 14 bands): from 6 s (165 irreducible k-points) to 13 s (1,014 irreducible k-points) on 4 vCPUs (AMD EPYC), summing to 37 s.", "Together these used 52 vCPU-minutes."]}}